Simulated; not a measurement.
{"formula": "Cs3NiF7", "space_group": "P4/mbm", "property": "spin–orbit splittings at the band edges", "method": {"name": "r²SCAN with spin–orbit coupling", "program": "dft", "known_error": "In our tests on 11 semiconductors with no atom heavier than tellurium, r²SCAN's split-off energies were typically 5% under the measured ones (in Carrier and Wei, arXiv:cond-mat/0403409), while its gaps are usually too narrow, and its spin splittings have had only one test against measurement (Sakano et al., arXiv:1205.3005)."}, "notes": ["The bands, and so the gap, were made self-consistent with spin–orbit coupling, with no atom moved.", "The crystal has an inversion, which with time reversal keeps every level twofold, so no band's spins are split.", "The remaining notes are on the crystal's structure and ground state.", "In a compound of low-spin Fe, Co or Ni without moments, the gap in r²SCAN+U can be too wide as well as too narrow."], "values": {"r²SCAN_gap_without_the_coupling_eV": 1.28, "r²SCAN_gap_with_the_coupling_eV": 1.27, "valence_top_at": "Γ", "conduction_bottom_at": "Z", "valence_spin_splitting_meV": 0, "valence_spin_splitting_coefficient_α_eV_Å": 0, "conduction_spin_splitting_meV": 0, "conduction_spin_splitting_coefficient_α_eV_Å": 0}, "structure": {"cell": {"a": 8.281, "c": 6.197}, "sites": [["Cs", "2a", 0, 0, 0], ["Cs", "4h", 0.1915, 0.6915, 0.5], ["Ni", "2d", 0, 0.5, 0], ["F", "2b", 0, 0, 0.5], ["F", "4g", 0.1519, 0.6519, 0], ["F", "8k", 0.3927, 0.8927, 0.2039]], "relaxed_in": "r²SCAN+U (U = 2.4 eV on Ni)", "starting_structure": "a measured one from the Crystallography Open Database"}, "ground_state": {"method": "r²SCAN+U", "program": "dft", "energy_above_hull_meV_per_atom": 0, "magnetic_order": "none"}, "notes_on_the_results": {"notes": ["Without the coupling, neither edge is a threefold level that lies clear of the other bands, so no split-off energy is given."]}, "run_times": {"this_property": ["r²SCAN single point, 2 runs (22 atoms): 10 s (24 k-points) and 20 s (96 k-points) on 4 vCPUs (AMD EPYC).", "r²SCAN single point with band energies (22 atoms, 24 k-points, bands at 59 k-points): 11 s on 16 vCPUs (AMD EPYC).", "r²SCAN single point with band energies (22 atoms, 24 k-points, bands at 20 k-points): 17 s on 4 vCPUs (AMD EPYC).", "r²SCAN+SOC single point with band energies (22 atoms, 24 k-points, with a search for the band edges over many further k-points): 19 s on 16 vCPUs (AMD EPYC).", "Together these used 11 vCPU-minutes."]}}